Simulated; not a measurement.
{"formula": "SrInAs", "space_group": "Pnma", "property": "Bader charges", "method": {"name": "r²SCAN+rVV10, with Bader's analysis of the density", "program": "our DFT code", "known_error": "In our tests on over 100 crystals, our DFT code's and VASP's mean charges of an element differed by 0.01 e in the median, and by about 0.3 e at most, in perchlorates, where our DFT code's match a calculation with all the electrons."}, "notes": ["A Bader charge is not an oxidation state: in a salt it's usually smaller, and in an alloy it also counts how the atoms share the space.", "Our own script averages the atoms' charges, and gives any maximum of the density on a bond between two like atoms of a non-metal or metalloid to those atoms.", "Electrons between the atoms, as in an electride, count as an atom's unless the density has a maximum there."], "values": {"mean_charges_e": {"Sr": 1.43, "In": 0.05, "As": -1.49}, "mean_basin_volumes_Å3": {"Sr": 20.8, "In": 27.7, "As": 38.4}}, "structure": {"cell": {"a": 7.636, "b": 4.829, "c": 9.417}, "sites": [["Sr", "4c", 0.134, 0.25, 0.1635], ["In", "4c", 0.4894, 0.25, 0.9233], ["As", "4c", 0.1481, 0.25, 0.8291]], "relaxed_in": "r²SCAN+rVV10", "starting_structure": "a calculated one from the Alexandria database"}, "ground_state": {"method": "r²SCAN+rVV10", "program": "our DFT code", "energy_above_hull_meV_per_atom": 13, "magnetic_order": "none"}, "run_times": {"this_property": ["Our DFT code, r²SCAN+rVV10 single point with Bader charges (12 atoms, 240 k-points): 19 s on 16 vCPUs (AMD EPYC)."]}}